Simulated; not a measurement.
{"formula": "Na2AgSnCl8", "space_group": "P-1", "property": "refractive index and optical absorption", "method": {"name": "r²SCAN+rVV10 by independent particles, moved to HSE06's gap, without excitons, local fields, phonons or spin–orbit coupling", "program": "dft", "known_error": "We have no test on magnets, and in our tests on 54 other crystals with direct gaps over 1.2 eV, it missed the refractive index measured below the gap by 3% on average."}, "notes": ["The onsets share the error of HSE06's gap. We have no test on such magnets, and in our tests on 44 magnetic insulators of 3d metals HSE06 missed the measured gap by 0.7 eV on average.", "The remaining notes are on the crystal's structure and ground state.", "Without a U, the gap in r²SCAN+rVV10 of a compound with moments on an open d shell can be several times too narrow.", "r²SCAN+rVV10 can choose the wrong magnetic order, or give one to a crystal that really has none."], "caution": "Some of these results are doubtful; see the notes after them.", "structure": {"cell": {"a": 6.414, "b": 6.897, "c": 7.782, "alpha": 71.89, "beta": 69.83, "gamma": 72.33}, "sites": [["Na", "2i", 0.44, 0.3811, 0.2868], ["Ag", "1a", 0, 0, 0], ["Sn", "1b", 0, 0, 0.5], ["Cl", "2i", 0.2352, 0.0884, 0.6498], ["Cl", "2i", 0.2154, 0.6388, 0.5481], ["Cl", "2i", 0.2713, 0.0876, 0.1966], ["Cl", "2i", 0.2123, 0.6467, 0.032]], "relaxed_in": "r²SCAN+rVV10", "starting_structure": "a calculated one from the Alexandria database"}, "values": {"refractive_index_at_long_wavelengths": 1.95, "electronic_permittivity": 3.8, "refractive_index_at_589_nm": 2.05, "refractive_index_at_589_nm_by_polarisation": {"at 37° from c": 1.74, "at 53° from c": 1.91, "at 39° from b": 2.42}, "birefringence_at_long_wavelengths": 0.312, "birefringence_at_589_nm": 0.678, "abbe_number": null, "onset_of_direct_absorption_at_1_per_μm_eV": 1.65, "onset_above_band_gap_eV": 0.04, "onset_of_direct_absorption_at_10_per_μm_eV": 1.65, "direct_absorption_at_589_nm_per_μm": 2.6, "efficiency_of_an_ideal_solar_cell_0.5_μm_thick_by_direct_absorption_percent": 21.1}, "ground_state": {"method": "r²SCAN+rVV10", "program": "dft", "energy_above_hull_meV_per_atom": 47, "magnetic_order": "antiferromagnetic"}, "notes_on_the_results": {"notes": ["Every transition is moved up by 0.97 eV, which makes the least direct gap 1.65 eV, as in HSE06. The band gap in HSE06 is 1.61 eV, and without phonons nothing is absorbed between the two.", "The transition across r²SCAN+rVV10's least direct gap is weak: its Kane energy 2|p|²/m is 0.07 eV, as a mean over polarisations. No transition at that point up to 3.0 eV higher has a mean Kane energy of 1 eV. But absorption is strong just above that gap, so the transition across the least direct gap doesn't describe the edge.", "Up to 9 eV, the mean ε₂, smoothed by 0.1 eV, has 5 peaks, of which the lowest in energy and the most prominent are 2.1 at 2.5 eV, 1.3 at 3.5 eV, 1.2 at 4.4 eV and 3.2 at 8.0 eV.", "Light of 589 nm lies above the direct gap, so the index there is the real part of a complex one, which we haven't tested and which can change fast with the wavelength. The mean index rises by 0.1454 from 656 to 486 nm, for an Abbe number of 7.2, which doesn't count, since the crystal absorbs at or near those wavelengths.", "Sunlight (AM1.5G) offers 25.2 mA/cm² above the band gap of 1.61 eV, of which a film 500 nm thick on a mirror, with no reflection at its front, absorbs 17.6. With only the radiative loss of a perfect absorber with that gap, a film's efficiency would be 21.1%. That is as uncertain as the absorption near the edge.", "The shift exceeds the gap that it corrects, so the strength of the absorption near the edge is uncertain. Where that absorption is strong, the index is uncertain too, even at long wavelengths. In a magnet one shift for all transitions is crude, and those within an ion's own shell, which colour many such crystals, are missing.", "The remaining notes are on the crystal's structure and ground state.", "The crystal's relaxation moved far from the starting structure."]}, "run_times": {"this_property": ["HSE06 single point with band energies (24 atoms, 12 k-points, bands at 9 k-points, spin-polarised): 68 s on 32 vCPUs (Intel Xeon).", "r²SCAN+rVV10 single point with independent-particle optics (24 atoms, 72 k-points, 36-point k-mesh for the optics, 216 bands, k·p interpolation between the k-points, spin-polarised): 2.1 min on 16 vCPUs (Intel Xeon).", "r²SCAN+rVV10 single point with independent-particle optics (24 atoms, 72 k-points, 1 k-point for the optics, 36 empty bands, spin-polarised): 61 s on 16 vCPUs (Intel Xeon).", "Together these used 87 vCPU-minutes."]}}